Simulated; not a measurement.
{"formula": "LiBa4W2N7", "space_group": "P2/c", "property": "band gap", "method": {"name": "HSE06, without phonons or spin–orbit coupling, but for the values that name the coupling", "program": "dft", "known_error": "In our tests on 150 semiconductors to which it gave 1 to 4 eV, HSE06 missed the measured gap by 0.3 eV on average, and was up to about 1 eV too narrow in ionic ones."}, "notes": ["The change that spin–orbit coupling makes to the gap is from HSE06 made self-consistent with it.", "Coordinates of k are in the reciprocal axes of the conventional cell."], "structure": {"cell": {"a": 10.42, "b": 6.48, "c": 17.314, "beta": 117.3}, "sites": [["Li", "4g", 0.1339, 0.0396, 0.2611], ["Ba", "2e", 0, 0.5124, 0.25], ["Ba", "2f", 0.5, 0.8068, 0.25], ["Ba", "4g", 0.1958, 0.3541, 0.1206], ["Ba", "4g", 0.243, 0.2222, 0.4839], ["Ba", "4g", 0.3469, 0.2705, 0.9253], ["W", "4g", 0.0188, 0.1685, 0.5977], ["W", "4g", 0.4523, 0.2727, 0.3455], ["N", "2a", 0, 0, 0], ["N", "2f", 0.5, 0.2601, 0.25], ["N", "4g", 0.0675, 0.0257, 0.8472], ["N", "4g", 0.0755, 0.4205, 0.9347], ["N", "4g", 0.2084, 0.2215, 0.6745], ["N", "4g", 0.2556, 0.3144, 0.3066], ["N", "4g", 0.4447, 0.4881, 0.0832], ["N", "4g", 0.4811, 0.033, 0.091]], "relaxed_in": "r²SCAN", "starting_structure": "a measured one from the Crystallography Open Database"}, "values": {"band_gap_eV": 3.02, "gap_type": "indirect", "valence_top_at": "Γ", "conduction_bottom_at": "zone-boundary point k = (0.5, 0.5, 0)", "least_direct_gap_eV": 3.1, "least_direct_gap_at": "zone-boundary point k = (0, 0.5, 0)", "band_gap_with_spin_orbit_eV": 3.01, "least_direct_gap_with_spin_orbit_eV": 3.08}, "ground_state": {"method": "r²SCAN", "program": "dft", "energy_above_hull_meV_per_atom": 0, "band_gap_eV": 2.38, "band_gap_with_spin_orbit_eV": 2.37, "magnetic_order": "none"}, "run_times": {"this_property": ["HSE06 single point with band energies, 2 runs (56 atoms): 27 s (4 k-points, bands at 1 k-point) and 60 s (9 k-points, bands at 9 k-points) on 32 vCPUs (AMD EPYC).", "HSE06+SOC single point with band energies (56 atoms, 4 k-points, bands at 1 k-point): 3.0 min on 32 vCPUs (AMD EPYC).", "Together these used 2.4 vCPU-hours."]}}